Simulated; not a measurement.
{"series": "Knocking Cl, kicked with any ligands of its own, off a rearranged form of amorphous SiO₂ with OH, along the normal, after a modification (1 in the cell, or 0.7 per nm²)", "what_changes": "the modifier, and with it the site", "about": "These values are gathered from the members' own records, and the series may have further members that aren't given here. A pair of members is compared in the methods that have both. The methods disagree on it if two put it in opposite orders, each by more than any stated margin, and it's otherwise too close to tell if one is within that margin. Signs are counted likewise. A percentage is null where the mean size is within the margin. Agreement between methods doesn't show that they're right.", "quantities": [{"quantity": "the least kick that takes it off, in eV", "methods_and_checks": ["Molecular dynamics in r²SCAN in VASP, on few k-points, with each threshold found to within 3%. Where surfaces are compared, each has one site, chosen for its few bonds to the host, and beside a foreign atom if any is. It needn't be the easiest site. A group's atoms all get the same velocity, and the threshold for a recoil of just one of them could be quite different. A sample was searched again in other functionals. Three thresholds in r²SCAN were checked against electron-beam damage. A threshold's largest part is the energy to free an atom, which was checked by 24 elements' cohesive energies, without zero-point or spin–orbit terms. In r²SCAN those are a mean of 0.36 eV (6%) off, and the differences between elements 0.51 eV (25%), of which 94% have the right sign. The three thresholds meet the marks that were set beforehand, and those differences miss theirs, of 20%. Neither check has a surface of this sort, so it's unchecked."], "members": [{"member": "OH replaced by Cl: Cl from atom 98, with 1 bond to Si", "r²SCAN": 6.2}, {"member": "added HCl: HCl from atom 96, with 0 bonds to the rest", "r²SCAN": 0.49}]}, {"quantity": "the frozen removal energy, in eV", "methods_and_checks": ["In VASP, on few k-points. The energy to take the kicked atoms far away with every atom frozen, theirs and the slab's, as single points on the r²SCAN structure. The slab and the free atoms are each neutral, and each the lowest that a few starting spins led to. The other methods start from r²SCAN's electronic states, and only rVV10 has long-range dispersion. Nothing relaxes, so it's more than a desorption energy. It can't be measured."], "members": [{"member": "OH replaced by Cl: Cl from atom 98, with 1 bond to Si", "r²SCAN": 5.03, "r²SCAN+rVV10": 5.11, "PBEsol": 5.27, "RPBE": 4.74, "HSE06": 5.02}, {"member": "added HCl: HCl from atom 96, with 0 bonds to the rest", "r²SCAN": 0.49, "r²SCAN+rVV10": 0.58, "PBEsol": 0.54, "RPBE": 0.29, "HSE06": 0.43}], "agreement": {"margin": 0.1, "all methods": {"on_each_member's_sign": {"agree": 2, "disagree": 0}, "on_each_pair's_order": {"agree": 1, "disagree": 0}}, "r²SCAN+rVV10 against r²SCAN": {"on_each_member's_sign": {"agree": 2, "disagree": 0}, "on_each_pair's_order": {"agree": 1, "disagree": 0}, "mean_difference": 0.085, "mean_absolute_difference_as_percent_of_the_mean_size": 3.1, "mean_absolute_difference_in_changes_between_members_as_percent_of_their_mean_size": 0.2}, "PBEsol against r²SCAN": {"on_each_member's_sign": {"agree": 2, "disagree": 0}, "on_each_pair's_order": {"agree": 1, "disagree": 0}, "mean_difference": 0.145, "mean_absolute_difference_as_percent_of_the_mean_size": 5.3, "mean_absolute_difference_in_changes_between_members_as_percent_of_their_mean_size": 4.2}, "RPBE against r²SCAN": {"on_each_member's_sign": {"agree": 2, "disagree": 0}, "on_each_pair's_order": {"agree": 1, "disagree": 0}, "mean_difference": -0.245, "mean_absolute_difference_as_percent_of_the_mean_size": 8.9, "mean_absolute_difference_in_changes_between_members_as_percent_of_their_mean_size": 2.0}, "HSE06 against r²SCAN": {"on_each_member's_sign": {"agree": 2, "disagree": 0}, "on_each_pair's_order": {"agree": 1, "disagree": 0}, "mean_difference": -0.035, "mean_absolute_difference_as_percent_of_the_mean_size": 1.3, "mean_absolute_difference_in_changes_between_members_as_percent_of_their_mean_size": 1.1}}}]}